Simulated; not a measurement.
{"formula": "UH8C14O6", "space_group": "C2/m", "property": "band gap", "method": {"name": "HSE06, without phonons or spin–orbit coupling, but for the values that name the coupling", "program": "dft", "known_error": "In our three tests on gaps that end in an empty f level, HSE06 without spin–orbit coupling lay 0 to 1.1 eV above the measured optical gap."}, "notes": ["The change that spin–orbit coupling makes to the gap is from HSE06 made self-consistent with it.", "Coordinates of k are in the reciprocal axes of the conventional cell."], "values": {"band_gap_eV": 2.74, "gap_type": "indirect", "valence_top_at": "zone-boundary point k = (0, 1, 0)", "conduction_bottom_at": "zone-boundary point k = (0.5, 0.5, −0.5)", "least_direct_gap_eV": 2.94, "least_direct_gap_at": "zone-boundary point k = (0, 1, 0)", "band_gap_with_spin_orbit_eV": 2.68, "least_direct_gap_with_spin_orbit_eV": 2.75}, "structure": {"cell": {"a": 8.88, "b": 14.51, "c": 5.223, "beta": 106.78}, "sites": [["U", "2a", 0, 0, 0], ["H", "8j", 0.1308, 0.2664, 0.2139], ["H", "8j", 0.1335, 0.4342, 0.2147], ["C", "4h", 0, 0.1537, 0.5], ["C", "4h", 0, 0.255, 0.5], ["C", "4h", 0, 0.4491, 0.5], ["C", "8j", 0.0733, 0.3039, 0.3386], ["C", "8j", 0.0741, 0.3991, 0.3404], ["O", "4i", 0.202, 0, 0.0113], ["O", "8j", 0.0475, 0.1115, 0.3253]], "relaxed_in": "r²SCAN+rVV10", "starting_structure": "a measured one from the Crystallography Open Database"}, "ground_state": {"method": "r²SCAN+rVV10", "program": "dft", "energy_above_hull_meV_per_atom": 191, "band_gap_eV": 1.66, "band_gap_with_spin_orbit_eV": 1.5, "magnetic_order": "none"}, "run_times": {"this_property": ["HSE06 single point with band energies, 2 runs (29 atoms): 49 s (16 k-points, bands at 1 k-point) and 2.8 min (36 k-points, bands at 5 k-points) on 16 vCPUs (AMD EPYC).", "HSE06+SOC single point with band energies (29 atoms, 16 k-points, bands at 1 k-point): 10 min on 16 vCPUs (AMD EPYC).", "Together these used 3.6 vCPU-hours."]}}